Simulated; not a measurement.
{"formula": "Sr2PtAlO6", "space_group": "P-1", "property": "Bader charges", "method": {"name": "r²SCAN, with Bader's analysis of the density", "program": "our DFT code", "known_error": "In our tests on over 100 crystals, our DFT code's and VASP's mean charges of an element differed by 0.01 e in the median, and by about 0.3 e at most, in perchlorates, where our DFT code's match a calculation with all the electrons."}, "notes": ["A Bader charge is not an oxidation state: in a salt it's usually smaller, and in an alloy it also counts how the atoms share the space.", "Our own script averages the atoms' charges, and gives any maximum of the density on a bond between two like atoms of a non-metal or metalloid to those atoms.", "Electrons between the atoms, as in an electride, count as an atom's unless the density has a maximum there.", "The values leave out spin–orbit coupling.", "The remaining notes are on the crystal's structure and ground state.", "The crystal's structure is within 0.1 Å of space group C2/m."], "values": {"mean_charges_e": {"Sr": 1.63, "Pt": 1.82, "Al": 2.61, "O": -1.28}, "mean_basin_volumes_Å3": {"Sr": 15.0, "Pt": 11.1, "Al": 3.1, "O": 11.8}}, "structure": {"cell": {"a": 5.455, "b": 5.457, "c": 5.458, "alpha": 60.03, "beta": 60.21, "gamma": 60.09}, "sites": [["Sr", "2i", 0.2499, 0.2499, 0.2502], ["Pt", "1a", 0, 0, 0], ["Al", "1h", 0.5, 0.5, 0.5], ["O", "2i", 0.2364, 0.2739, 0.7342], ["O", "2i", 0.2477, 0.7605, 0.7295], ["O", "2i", 0.2812, 0.7479, 0.2295]], "relaxed_in": "r²SCAN", "starting_structure": "a calculated one from the Alexandria database"}, "ground_state": {"method": "r²SCAN", "program": "our DFT code", "energy_above_hull_meV_per_atom": 6, "magnetic_order": "none"}, "notes_on_the_results": {"notes": ["The remaining notes are on the crystal's structure and ground state.", "Spin–orbit coupling takes the ground state's density of states at the Fermi level from 0.49 to 0.33 per eV per atom."]}, "run_times": {"this_property": ["Our DFT code, r²SCAN single point with Bader charges (10 atoms, 9×9×9 k-mesh): 17 s on 16 vCPUs (AMD EPYC)."]}}